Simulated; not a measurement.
{"formula": "NaTlTeF6", "space_group": "P-31c", "property": "spin–orbit splittings at the band edges", "method": {"name": "r²SCAN with spin–orbit coupling", "program": "dft", "known_error": "In our tests on 11 semiconductors with no atom heavier than tellurium, r²SCAN's split-off energies were typically 5% under the measured ones (in Carrier and Wei, arXiv:cond-mat/0403409), while its gaps are usually too narrow, and its spin splittings have had only one test against measurement (Sakano et al., arXiv:1205.3005)."}, "notes": ["The bands, and so the gap, were made self-consistent with spin–orbit coupling, with no atom moved.", "The crystal has an inversion, which with time reversal keeps every level twofold, so no band's spins are split.", "The remaining notes are on the crystal's structure and ground state.", "Without spin–orbit coupling, the gap in r²SCAN of a halide of Tl or Pb is typically about 10% too narrow.", "With spin–orbit coupling a gap in r²SCAN is usually too narrow, so it needn't be nearer the real one than the gap without."], "structure": {"cell": {"a": 5.939, "c": 11.474}, "sites": [["Na", "2c", "1/3", "2/3", 0.25], ["Tl", "2b", 0, 0, 0], ["Te", "2d", "2/3", "1/3", 0.25], ["F", "12i", 0.028, 0.388, 0.6499]], "relaxed_in": "r²SCAN", "starting_structure": "a calculated one from the Alexandria database"}, "values": {"r²SCAN_gap_without_the_coupling_eV": 4.02, "r²SCAN_gap_with_the_coupling_eV": 3.75, "valence_top_at": "Γ", "conduction_bottom_at": "M", "valence_spin_splitting_meV": 0, "valence_spin_splitting_coefficient_α_eV_Å": 0, "conduction_spin_splitting_meV": 0, "conduction_spin_splitting_coefficient_α_eV_Å": 0}, "ground_state": {"method": "r²SCAN", "program": "dft", "energy_above_hull_meV_per_atom": 94, "magnetic_order": "none"}, "notes_on_the_results": {"notes": ["Without the coupling, neither edge is a threefold level that lies clear of the other bands, so no split-off energy is given."]}, "run_times": {"this_property": ["r²SCAN+SOC single point with band energies (18 atoms, 32 k-points, with a search for the band edges over many further k-points): 10 s on 16 vCPUs (Intel Xeon)."]}}